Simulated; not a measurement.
{"formula": "CeRhPbH2", "space_group": "P6_3/mmc", "property": "plasma frequency and Fermi velocity", "method": {"name": "r²SCAN", "program": "The DFT code and BoltzTraP2 26.3.1", "known_error": "In our tests on 28 metals, its plasma frequencies missed the measured ones by 13% in the median and were mostly too high, most of all in the magnets Fe and FeSn, at 1.7 and 2.6 times the measured."}, "notes": ["BoltzTraP2 interpolated the bands from 120 irreducible k-points. The sums over the Fermi surface are at 300 K, without spin–orbit coupling. The plasma frequency is Drude's, unscreened. All electrons are taken to have one mean free path λ, which isn't calculated. Correlations that make electrons heavier are left out.", "These are the figures of the magnetic order that is given, and can change much with that order.", "Where Ce's 4f states lie at the Fermi level, their correlation can make the real velocity and plasma frequency far lower.", "The remaining notes are on the crystal's structure and ground state.", "r²SCAN leaves the 4f electron of trivalent Ce at the Fermi level, which can make an insulator a metal. A partly filled 4f shell has several states in r²SCAN, and a calculation can end in one that is up to 0.1 eV per atom above the lowest.", "r²SCAN can give a metal moments that are too large, or that the real one lacks, and can choose the wrong order."], "caution": "The crystal's structure or ground state is in some doubt; see the notes after the results.", "values": {"plasma_frequency_eV": 3.19, "rms_fermi_velocity_1e5_m_per_s": 2.94, "resistivity_times_mean_free_path_1e-16_ohm_m2": 15.6, "lowest_plasma_frequency_eV": 2.63, "highest_plasma_frequency_eV": 4.09, "resistivity_times_mean_free_path_along_best_axis_1e-16_ohm_m2": 9.25, "resistivity_times_mean_free_path_along_worst_axis_1e-16_ohm_m2": 23.8, "spin_polarisation_of_current_percent": 0}, "structure": {"cell": {"a": 4.677, "c": 8.311}, "sites": [["Ce", "2a", 0, 0, 0], ["Rh", "2c", "1/3", "2/3", 0.25], ["Pb", "2d", "1/3", "2/3", 0.75], ["H", "4f", "1/3", "2/3", 0.047]], "relaxed_in": "r²SCAN", "starting_structure": "a calculated one, made by putting other elements into a structure from the Materials Project or the Crystallography Open Database and relaxing it with the learned potential PET-OMat"}, "ground_state": {"method": "r²SCAN", "program": "dft", "energy_above_hull_meV_per_atom": 0, "magnetic_order": "ferromagnetic", "kind_of_order_is_decided_in_this_method": false}, "notes_on_the_results": {"notes": ["The plasma frequency is 2.63 eV in the ab plane and 4.09 along c, with a root mean square of 3.19.", "The resistivity times λ is 23.8 × 10⁻¹⁶ Ω m² in the ab plane and 9.25 along c, with a harmonic mean of 15.6.", "The mean plasma frequency is 2.25 eV for the majority spin and 2.26 eV for the minority spin, which add in squares. In these sums the two spins have 0.31 and 0.40 states per eV and atom, with root-mean-square velocities of 3.12 and 2.79 × 10⁵ m/s. With one relaxation time, the current's spin polarisation is 0%.", "The remaining notes are on the crystal's structure and ground state.", "The magnetic order is undecided, since the lowest states are too close to rank with confidence."]}, "run_times": {"this_property": ["r²SCAN single point with band energies, 3 runs (10 atoms, 648 k-points, spin-polarised): from 14 s (bands at 56 k-points) to 35 s (bands at 320 k-points) on 16 vCPUs (Intel Xeon), summing to 68 s.", "BoltzTraP2, band interpolation and Boltzmann transport, 2 runs (10 atoms, 12 bands): 7 s (56 irreducible k-points) and 7 s (120 irreducible k-points) on 4 vCPUs (Intel Xeon).", "Together these used 19 vCPU-minutes."]}}